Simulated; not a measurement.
{"formula": "LaPt2Ge2", "space_group": "P2_1/c", "property": "Bader charges", "method": {"name": "r²SCAN, with Bader's analysis of the density", "program": "our DFT code", "known_error": "In our tests on over 100 crystals, our DFT code's and VASP's mean charges of an element differed by 0.01 e in the median, and by about 0.3 e at most, in perchlorates, where our DFT code's match a calculation with all the electrons."}, "notes": ["Sites are numbered by element in the order of the structure's list, and are given only where an element's atoms differ by 0.05 e or more.", "A Bader charge is not an oxidation state: in a salt it's usually smaller, and in an alloy it also counts how the atoms share the space.", "Our own script averages the atoms' charges, and gives any maximum of the density on a bond between two like atoms of a non-metal or metalloid to those atoms.", "Electrons between the atoms, as in an electride, count as an atom's unless the density has a maximum there.", "The values leave out spin–orbit coupling."], "values": {"mean_charges_e": {"La": 1.66, "Pt": -1.1, "Ge": 0.27}, "charges_of_unlike_sites_e": {"Pt1": -1.26, "Pt2": -0.93}, "mean_basin_volumes_Å3": {"La": 20.9, "Pt": 22.7, "Ge": 15.6}}, "structure": {"cell": {"a": 9.844, "b": 4.462, "c": 8.889, "beta": 90.95}, "sites": [["La", "4e", 0.2437, 0.2445, 0.1281], ["Pt", "4e", 0.1223, 0.7432, 0.3773], ["Pt", "4e", 0.4998, 0.6828, 0.1406], ["Ge", "4e", 0.0001, 0.7418, 0.1254], ["Ge", "4e", 0.3788, 0.6983, 0.3897]], "relaxed_in": "r²SCAN", "starting_structure": "a calculated one from the Materials Project"}, "ground_state": {"method": "r²SCAN", "program": "our DFT code", "energy_above_hull_meV_per_atom": 0, "magnetic_order": "none"}, "run_times": {"this_property": ["Our DFT code, r²SCAN single point with Bader charges (20 atoms, 240 k-points): 43 s on 16 vCPUs (AMD EPYC)."]}}